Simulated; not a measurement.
{"material": "amorphous Si₇₃Mg₁₅Y₁₂ oxide", "family": "silicate glasses and oxynitrides", "design": {"base": "Si", "second": "Y", "second_percent": 12, "third": "Mg", "third_percent": 15, "fourth": null, "fourth_percent": 0, "nitrogen": 0}, "nominal_atomic_percent": {"Mg": 5.38, "O": 64.16, "Si": 26.16, "Y": 4.3}, "method": "One cell of this glass, which learned potentials quenched from the melt and DFT then relaxed. One cell's values scatter about the glass's. Springs kept the hot anions from pairing. So fast a quench leaves more disorder than a real glass has, and the composition may really crystallise or unmix. VASP then calculated the cells in r²SCAN+rVV10 at one k-point, without spin. A cell counts as relaxed if no force is over 0.15 eV/Å. A learned potential proposes how the ions follow a strain or a field, and directions in which it slides are pinned. That can leave one cell's modulus a fifth too high. The moduli are Voigt's averages, an upper bound. Neighbours are counted within 1.32 times the cation's usual distance to its three nearest anions, and their means are over the cations. The mean bond length averages each kind of bond's median. The formation energy is from the elements' crystals and molecules, whose runs had their own cutoff and k-meshes, with no correction. The electrons' responses are plain r²SCAN's. The spectrum is of independent electrons on a finer mesh, with the empty bands raised by HSE06's shift. Tauc's line is fitted where α is 30,000 to 200,000 per cm, and no gap is given where it ends well below the cells' lowest transitions. The index is at 633 nm, from ε∞ in a finite field, with that spectrum's dispersion.", "check_against_measurements": {"summary": "Against measurements on dense films and bulk glasses of oxides and oxynitrides, this method's mean error, and its root-mean-square error in a change, were: density 1% low and 5% (45 cases); Young's modulus 18% low and 21% (29 cases); index 1% high and 3% (34 cases); dielectric constant κ 3% low and 37% (76 cases); Tauc gap 13% low and 23% (31 cases, and 1 with no value). Over amorphous materials of all sorts, they were 1% high and 2% for 50 bond lengths, and 1% high and 13% for 53 coordination numbers. No formation energy or thermal conductivity was compared.", "properties": {"density": {"bar": "met", "least_change_taken_as_resolved": "12%"}, "Young's modulus": {"bar": "missed, with an error in a change of 21% (23% among films), against a bar of 11% and 64% for predicting no change", "least_change_taken_as_resolved": "26%"}, "refractive index": {"bar": "missed, with an error in a change of 4.1% among films, against a bar of 3.5% and 19% for predicting no change", "least_change_taken_as_resolved": "7%"}, "dielectric constant κ": {"bar": "missed, with an error in a change of 37% (45% among films), against a bar of 15% and 90% for predicting no change", "least_change_taken_as_resolved": "45%"}, "Tauc gap": {"bar": "missed, with an error in a change of 23%, against a bar of 9% and 39% for predicting no change", "least_change_taken_as_resolved": "26%"}, "mean bond length": {"bar": "missed, with an error in a change of 2.7% among films, against a bar of 2% and 22% for predicting no change", "least_change_taken_as_resolved": "4%"}, "mean coordination number": {"bar": "missed, with an error in a change of 13% (15% among films), against a bar of 10% and 69% for predicting no change", "least_change_taken_as_resolved": "17%"}}}, "atoms_in_the_cell": {"Mg": 6, "O": 64, "Si": 26, "Y": 4}, "density_g_per_cm3": 2.799, "youngs_modulus_gpa": 75.17, "mean_coordination": 4.306, "mean_bond_length_angstrom": 1.804, "formation_energy_ev_per_atom": -3.06, "static_dielectric_constant": 6.547, "refractive_index": 1.575, "tauc_gap_ev": 6.551, "bulk_modulus_gpa": 46.821, "shear_modulus_gpa": 30.497, "electronic_dielectric_constant": 2.447, "hse06_gap_between_levels_at_gamma_ev": 5.306, "failures": [], "structure_from_the_learned_potential": {"cubic_cell_side_angstrom": 11.034, "positions_angstrom": {"Mg": [[2.566, 5.987, 0.801], [3.925, 3.083, 6.796], [6.516, 4.398, 5.996], [3.694, 8.573, 8.702], [0.478, 6.594, 9.349], [2.396, 1.393, 8.733]], "O": [[8.803, 0.844, 2.963], [3.2, 1.656, 10.736], [10.046, 6.536, 2.717], [1.644, 8.167, 9.197], [6.064, 3.328, 7.541], [2.318, 10.444, 2.922], [6.124, 6.702, 10.734], [1.856, 3.398, 6.033], [1.473, 8.523, 5.341], [10.951, 10.193, 9.531], [4.221, 0.936, 4.182], [4.571, 0.01, 1.732], [6.858, 1.633, 4.476], [5.531, 7.258, 8.319], [6.444, 8.97, 0.937], [4.384, 7.159, 1.627], [8.759, 8.731, 2.287], [1.629, 9.582, 0.486], [2.95, 5.724, 9.983], [0.461, 8.679, 2.606], [10.979, 0.045, 1.775], [9.919, 8.398, 4.642], [9.363, 2.072, 5.238], [5.034, 3.304, 5.201], [5.013, 10.03, 8.536], [2.653, 1.867, 2.291], [5.379, 2.722, 2.67], [10.74, 9.435, 7.0], [10.202, 3.802, 10.058], [5.566, 4.02, 9.977], [3.634, 7.576, 4.099], [4.713, 5.253, 3.256], [5.763, 6.267, 5.874], [8.487, 10.71, 0.674], [8.544, 8.336, 10.575], [9.005, 4.036, 7.774], [3.655, 3.997, 1.136], [1.553, 5.645, 2.388], [7.908, 5.192, 9.984], [4.247, 8.638, 10.603], [10.742, 4.945, 6.037], [8.225, 5.698, 5.972], [8.966, 11.029, 7.898], [2.066, 5.965, 5.429], [6.305, 4.686, 1.284], [0.243, 10.813, 4.829], [6.531, 0.343, 6.944], [0.489, 0.938, 7.675], [6.237, 7.495, 3.493], [1.217, 3.099, 0.423], [3.984, 5.209, 7.495], [9.71, 6.52, 8.086], [2.565, 10.54, 9.327], [0.354, 6.321, 0.241], [2.895, 3.266, 8.592], [7.757, 2.662, 9.58], [10.302, 4.321, 1.652], [9.737, 1.968, 0.719], [5.588, 1.347, 9.23], [3.576, 7.688, 6.723], [8.302, 10.644, 5.273], [7.643, 8.849, 7.021], [1.425, 5.332, 7.93], [3.888, 1.133, 7.257]], "Si": [[0.104, 5.742, 1.748], [9.474, 5.367, 6.952], [5.355, 2.119, 4.19], [1.302, 4.879, 6.322], [0.09, 9.35, 5.424], [8.082, 9.143, 0.835], [9.49, 0.613, 1.54], [10.562, 10.697, 8.037], [10.067, 8.097, 3.007], [4.788, 6.585, 7.094], [5.191, 0.41, 7.844], [4.796, 6.879, 3.223], [8.364, 1.078, 4.489], [6.219, 2.843, 9.032], [7.857, 10.46, 6.841], [1.397, 9.584, 9.905], [6.444, 5.11, 10.78], [10.651, 3.27, 0.506], [3.497, 0.528, 2.766], [2.705, 2.631, 0.861], [2.863, 4.845, 8.69], [8.772, 3.886, 9.355], [2.647, 7.454, 5.355], [4.989, 4.156, 2.103], [5.296, 7.897, 0.48], [1.114, 9.996, 1.956]], "Y": [[0.366, 1.749, 5.633], [4.453, 10.883, 10.68], [7.543, 7.616, 5.126], [7.717, 7.452, 8.877]]}}, "structure_relaxed_by_dft": {"cubic_cell_side_angstrom": 11.02, "positions_angstrom": {"Mg": [[2.554, 5.995, 0.805], [3.914, 3.087, 6.789], [6.509, 4.39, 5.972], [3.658, 8.572, 8.676], [0.464, 6.576, 9.341], [2.381, 1.391, 8.716]], "O": [[8.795, 0.856, 2.957], [3.198, 1.637, 10.725], [10.032, 6.518, 2.729], [1.624, 8.148, 9.196], [6.066, 3.333, 7.527], [2.314, 10.422, 2.932], [6.109, 6.687, 10.718], [1.871, 3.408, 6.031], [1.477, 8.538, 5.344], [10.93, 10.2, 9.532], [4.221, 0.922, 4.182], [4.569, 11.015, 1.725], [6.853, 1.633, 4.475], [5.558, 7.224, 8.298], [6.422, 8.956, 0.926], [4.364, 7.144, 1.619], [8.736, 8.712, 2.298], [1.645, 9.591, 0.485], [2.967, 5.724, 9.981], [0.454, 8.657, 2.587], [10.963, 0.044, 1.774], [9.914, 8.389, 4.647], [9.359, 2.082, 5.242], [5.02, 3.301, 5.195], [5.002, 10.005, 8.51], [2.655, 1.857, 2.296], [5.374, 2.713, 2.669], [10.72, 9.43, 7.005], [10.202, 3.801, 10.04], [5.562, 4.003, 9.969], [3.632, 7.593, 4.093], [4.7, 5.249, 3.254], [5.738, 6.253, 5.833], [8.464, 10.692, 0.68], [8.541, 8.31, 10.575], [9.002, 4.029, 7.761], [3.654, 3.986, 1.133], [1.558, 5.623, 2.403], [7.904, 5.175, 9.975], [4.227, 8.617, 10.572], [10.733, 4.962, 6.026], [8.205, 5.709, 5.983], [8.943, 0.007, 7.899], [2.066, 5.977, 5.424], [6.307, 4.678, 1.292], [0.225, 10.813, 4.826], [6.516, 0.343, 6.922], [0.483, 0.952, 7.656], [6.23, 7.492, 3.468], [1.221, 3.093, 0.424], [3.979, 5.202, 7.484], [9.709, 6.509, 8.091], [2.556, 10.518, 9.288], [0.367, 6.306, 0.255], [2.899, 3.258, 8.591], [7.755, 2.643, 9.565], [10.289, 4.303, 1.658], [9.727, 1.96, 0.701], [5.571, 1.34, 9.207], [3.579, 7.684, 6.723], [8.304, 10.635, 5.264], [7.635, 8.841, 7.007], [1.429, 5.327, 7.929], [3.875, 1.136, 7.237]], "Si": [[0.106, 5.725, 1.764], [9.464, 5.366, 6.947], [5.35, 2.111, 4.19], [1.307, 4.889, 6.317], [0.083, 9.35, 5.428], [8.062, 9.124, 0.844], [9.474, 0.613, 1.533], [10.542, 10.702, 8.034], [10.051, 8.081, 3.011], [4.79, 6.57, 7.077], [5.175, 0.404, 7.82], [4.783, 6.876, 3.218], [8.363, 1.084, 4.485], [6.216, 2.831, 9.015], [7.848, 10.454, 6.828], [1.388, 9.575, 9.893], [6.438, 5.099, 10.77], [10.642, 3.263, 0.501], [3.498, 0.513, 2.768], [2.708, 2.62, 0.862], [2.869, 4.839, 8.691], [8.767, 3.872, 9.341], [2.647, 7.467, 5.351], [4.982, 4.15, 2.105], [5.276, 7.88, 0.468], [1.114, 9.981, 1.957]], "Y": [[0.38, 1.77, 5.608], [4.448, 10.858, 10.66], [7.522, 7.614, 5.11], [7.721, 7.446, 8.863]]}}, "run_times": ["melt and quench on the learned potential PET-MAD-S 1.6 (with VASP's single points, to correct its pressure), 6 runs (98 to 103 atoms): 7,668 to 8,229 s each on 4 vCPUs (AMD EPYC).", "r²SCAN+rVV10 relaxation in VASP, 6 runs (98 to 103 atoms): 301 to 908 s each on 16 vCPUs (AMD EPYC, Intel Xeon).", "r²SCAN response to a field in VASP, 4 runs (98 to 100 atoms): 1,310 to 2,576 s each on 16 vCPUs (AMD EPYC).", "r²SCAN response to a field in VASP (again, by damped steps, as the Born charges had missed their sum rule) (98 atoms): 2,973 s on 16 vCPUs (AMD EPYC).", "r²SCAN+rVV10 force constants in VASP, 4 runs (98 to 100 atoms): 659 to 841 s each on 16 vCPUs (AMD EPYC).", "r²SCAN+rVV10 elastic constants in VASP, 6 runs (98 to 103 atoms): 738 to 1,016 s each on 16 vCPUs (AMD EPYC, Intel Xeon).", "HSE06 levels in VASP, 4 runs (98 to 100 atoms): 100 to 191 s each on 16 vCPUs (AMD EPYC, Intel Xeon).", "r²SCAN optical spectrum in VASP, 4 runs (98 to 100 atoms): 357 to 880 s each on 16 vCPUs (AMD EPYC, Intel Xeon)."]}